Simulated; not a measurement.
{"formula": "CaRuO4", "space_group": "I4_1/amd", "property": "magnetic ground state among collinear orders", "method": {"name": "r²SCAN", "program": "dft", "known_error": "On insulators without a U in our tests, it told rightly whether a magnet has a net moment or is an antiferromagnet in 124 of 135, missed measured ordered moments by 0.4 μB on average, and gave an order to 9 of 22 that really have none. Its competing phases and elements may have used one too. Put on one zero, their energies agreed within 0.13 meV per atom in nine of ten, but about one magnetic run in fifty ended in another state."}, "notes": ["The moments are spins alone, and a site's is that within a sphere whose radius is about 0.4 of its atom's shortest bond. That holds only a third to three quarters of a 4d or 5d ion's spin."], "caution": "Some of these results are doubtful; see the notes after them.", "values": {"magnetic_order": "antiferromagnetic", "kind_of_order_is_decided_in_this_method": true, "net_moment_μB_per_formula_unit": 0.0, "site_moments_μB": {"Ru": [0.78, -0.78], "O": [0.17, -0.17]}, "list_of_orders": [{"order": "the ground state's order (spins opposed in all of the Ru–Ru pairs at 4.03 Å, all at 6.12 Å and none at 6.14 Å)", "energy_meV_per_magnetic_atom": -26}, {"order": "spins opposed in 3/4 of the Ru–Ru pairs at 4.03 Å, 1/4 at 6.12 Å and half at 6.14 Å", "energy_meV_per_magnetic_atom": -22}, {"order": "spins opposed in half of the Ru–Ru pairs at 4.03 Å, half at 6.12 Å and all at 6.14 Å", "energy_meV_per_magnetic_atom": -15.4}, {"order": "spins opposed in half of the Ru–Ru pairs at 4.03 Å, half at 6.12 Å and half at 6.14 Å", "energy_meV_per_magnetic_atom": -14.6}, {"order": "parallel spins", "energy_meV_per_magnetic_atom": 0}]}, "structure": {"origin_choice": 2, "cell": {"a": 7.367, "c": 6.514}, "sites": [["Ca", "4a", 0, 0.75, 0.125], ["Ru", "4b", 0, 0.25, 0.375], ["O", "16h", 0, 0.0651, 0.2021]], "relaxed_in": "r²SCAN", "starting_structure": "a calculated one from the Alexandria database"}, "ground_state": {"method": "r²SCAN", "program": "dft", "energy_above_hull_meV_per_atom": 57}, "notes_on_the_results": {"notes": ["By their coarse meshes of k-points, the list's energies can be several meV off.", "Another structure of this formula, one from OQMD in space group Pbcn, lies 53 meV per atom below the crystal.", "Spins are opposed in all of the Ru–Ru pairs at 4.03 Å. The spins form alternating (110) layers, 2.6 Å apart.", "This is the lowest state found from seven collinear starts. The list's distances and energies, per Ru, are from rougher runs with fewer k-points, on the structure relaxed from parallel spins. With the full k-points, and relaxed only where that promised a gain, this state lies 26 meV per Ru below parallel spins. Relaxing this order promised next to no gain, so its structure is the one to which the parallel start relaxed. The list leaves out further states, from −8.5 up.", "Without a U, the gap in r²SCAN of a compound with moments on an open d shell can be several times too narrow.", "The ground state leaves out spin–orbit coupling, which is strong on Ru, and can change or remove the moments, and with them the order and any gap."]}}